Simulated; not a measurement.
{"formula": "Mn4CoGaN2", "space_group": "P-6m2", "property": "orbital make-up of the electronic states", "method": {"name": "r²SCAN, with Löwdin's projections of the states", "program": "our DFT code", "known_error": "In our tests on 61 crystals, our DFT code and VASP agreed within 0.05 eV on a centre and 1 point on a share nine times in ten, but another choice of orbitals often changes a share by 10 to 60% of itself, and typically moves a centre by 0.1 eV, or by 0.3 for an early metal's d and 0.7 for a metal's p."}, "notes": ["Our DFT code projects the states on free atoms' orbitals, made orthogonal by Löwdin's method, and our own script averages over energy, so counts and shares are approximate.", "A shell's centre is the mean energy of the middle 80% of its filled states, over all its element's atoms, and its marks are the means around their 10% and 90% points. Its count includes its share of the bonds, so a formally empty shell has one too.", "What a shell has below the lowest energy that is counted, as in the 2s bands of N, O and F, is left out, so its count can be short.", "Energies are from the Fermi level, and states are counted down to −12 eV, or −17 for Ga 4s. A shell may have gaps between its marks, so its centre is a mean and needn't be a level. Weight in a distant band can pull a mark far out, and the centre too.", "Densities of states are of both spins, and are converged to about 5%, except beside narrow peaks and in dips. Those at the Fermi level are averaged over about 0.1 eV, so beside a steep edge they take in its tail.", "The rest of the states lies in shells that aren't named, such as most elements' outer s, or in no orbital, as between the atoms. Most metals' empty p shells aren't projected on, so their neighbours' counts and shares take in part of that weight.", "The remaining notes are on the crystal's structure and ground state.", "r²SCAN can give a metal moments that are too large, or that the real one lacks, and can choose the wrong order.", "r²SCAN's large moments on Mn made several metals' volumes over 5% too large in our tests."], "caution": "The crystal's structure or ground state is in some doubt; see the notes after the results.", "values": {"filled_shells": {"Mn 3d": {"electrons_per_atom": 5.5, "centre_eV": -3.12, "lower_mark_eV": -6.1, "upper_mark_eV": -1.0}, "Co 3d": {"electrons_per_atom": 7.8, "centre_eV": -2.11, "lower_mark_eV": -3.8, "upper_mark_eV": -0.6}, "Ga 4s": {"electrons_per_atom": 1.2, "centre_eV": -6.88, "lower_mark_eV": -10.5, "upper_mark_eV": -2.1}, "Ga 4p": {"electrons_per_atom": 2.4, "centre_eV": -4.1, "lower_mark_eV": -8.7, "upper_mark_eV": -1.0}, "N 2p": {"electrons_per_atom": 4.3, "centre_eV": -5.73, "lower_mark_eV": -7.6, "upper_mark_eV": -2.0}}, "states_at_the_fermi_level_per_eV_per_atom": 0.44, "mean_states_per_eV_per_atom_in_ranges_from_the_fermi_level": {"−1.5 to 0 eV": 0.65, "−0.3 to 0 eV": 0.47, "0 to 0.3 eV": 0.43, "0 to 1.5 eV": 0.49}, "shares_at_the_fermi_level_percent": {"Mn 3d": 56, "Co 3d": 13, "N 2p": 10, "Ga 4p": 8, "Ga 4s": 3, "the rest": 11}, "states_at_the_fermi_level_per_eV_per_atom_of_its_element": {"Mn 3d": 0.49, "Co 3d": 0.44, "Ga 4s": 0.12, "Ga 4p": 0.27, "N 2p": 0.18}}, "structure": {"cell": {"a": 2.87, "c": 12.8}, "sites": [["Mn", "2g", 0, 0, 0.3338], ["Mn", "2h", "1/3", "2/3", 0.1519], ["Co", "1a", 0, 0, 0], ["Ga", "1d", "1/3", "2/3", 0.5], ["N", "2i", "2/3", "1/3", 0.2446]], "relaxed_in": "r²SCAN", "starting_structure": "a calculated one from the Open Quantum Materials Database"}, "ground_state": {"method": "r²SCAN", "program": "our DFT code", "energy_above_hull_meV_per_atom": 148, "magnetic_order": "antiferromagnetic"}, "notes_on_the_results": {"notes": ["Within 1.5 eV of the Fermi level the density of states, per eV and atom and averaged over about 0.1 eV, is highest (0.93) at −0.75 eV. Within 1.5 eV of the Fermi level it is lowest (0.39) at +0.65 eV.", "The remaining notes are on the crystal's structure and ground state.", "In its magnetic order, a distortion shifts atoms by up to 0.08 Å, which is averaged out in the structure that is given."]}, "run_times": {"this_property": ["Our DFT code, r²SCAN single point with density of states (16 atoms, 252 k-points, 1,794-point k-mesh for the density of states, spin-polarised): 3.1 min on 16 vCPUs (Intel Xeon)."]}}